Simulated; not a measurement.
{"formula": "C12H9NO4S2", "space_group": "P-1", "property": "effective masses", "method": {"name": "r²SCAN+rVV10 without spin–orbit coupling or phonons, as the bare bands' conductivity masses, averaged over each edge's carriers at 300 K", "program": "The DFT code and BoltzTraP2 26.3.1"}, "notes": ["A carrier's mass is the harmonic mean over directions.", "The distance to the next band is the least at one k-point, among the states within 0.1 eV of the edge.", "Values are capped at 50 mₑ. A heavier mass is only rough, and the interpolation's noise can make it far too light.", "Coordinates of k are in the reciprocal axes of the conventional cell.", "The remaining notes are on the crystal's structure and ground state.", "In a crystal of molecules, the gap in r²SCAN+rVV10 was typically 35 to 45% narrower than by G₀W₀ in our tests."], "values": {"electron_mass_mₑ": 4.0, "electron_masses_by_direction_mₑ": {"at 10° from [011]": 2.3, "at 4° from [1−11]": 4.7, "at 20° from the normal to the bc plane": 9.8}, "electron_density_of_states_mass_mₑ": 4.4, "effective_density_of_conduction_states_at_300_K_per_cm3": 2.3e+20, "conduction_bottom_at": "zone-boundary point k = (0.5, −0.5, 0)", "distance_to_the_next_conduction_band_eV": 0.08, "hole_mass_mₑ": 3.2, "hole_masses_by_direction_mₑ": {"along [1−1−1]": 1.3, "at 27° from [111]": 5.5, "at 31° from [01−1]": "over 50"}, "hole_density_of_states_mass_mₑ": 5.4, "effective_density_of_valence_states_at_300_K_per_cm3": 3.2e+20, "valence_top_at": "zone-boundary point k = (0, 0.5, 0)", "distance_to_the_next_valence_band_eV": 0.04}, "structure": {"cell": {"a": 7.899, "b": 8.155, "c": 11.198, "alpha": 104.43, "beta": 92.49, "gamma": 122.3}, "sites": [["C", "2i", -0.0038, 0.2098, 0.3587], ["C", "2i", 0.0516, 0.5308, 0.6621], ["C", "2i", 0.0752, 0.4013, 0.3437], ["C", "2i", 0.2036, 0.9099, 0.6266], ["C", "2i", 0.1711, 0.8961, 0.143], ["C", "2i", 0.2045, 0.0859, 0.2029], ["C", "2i", 0.2123, 0.8537, 0.0242], ["C", "2i", 0.253, 0.651, 0.6493], ["C", "2i", 0.275, 0.2324, 0.1404], ["C", "2i", 0.2792, -0.0022, 0.9619], ["C", "2i", 0.3279, 0.838, 0.6297], ["C", "2i", 0.3076, 0.1849, 0.0189], ["H", "2i", -0.0091, 0.3815, 0.6717], ["H", "2i", 0.1128, 0.7816, 0.19], ["H", "2i", 0.1896, 0.7071, 0.9811], ["H", "2i", 0.2595, 0.057, 0.6149], ["H", "2i", 0.3493, 0.5943, 0.6519], ["H", "2i", 0.3113, -0.0337, 0.869], ["H", "2i", 0.3574, 0.2957, 0.9689], ["H", "2i", 0.3904, 0.5529, 0.4078], ["H", "2i", 0.4835, 0.9288, 0.6171], ["O", "2i", 0.0388, 0.9186, 0.3722], ["O", "2i", 0.2305, 0.5148, 0.1133], ["O", "2i", 0.3464, 0.2763, 0.4484], ["O", "2i", 0.4318, 0.3815, 0.7746], ["N", "2i", 0.2851, 0.5276, 0.3368], ["S", "2i", 0.1543, 0.1188, 0.3585], ["S", "2i", 0.3479, 0.4907, 0.2003]], "relaxed_in": "r²SCAN+rVV10", "starting_structure": "a measured one from the Crystallography Open Database"}, "ground_state": {"method": "r²SCAN+rVV10", "program": "dft", "energy_above_hull_meV_per_atom": 294, "magnetic_order": "none"}, "notes_on_the_results": {"notes": ["Holes, whose edge lies at the zone-boundary point k = (0, 0.5, 0): 1.31 mₑ along [1−1−1], 5.54 at 27° from [111] and 170 at 31° from [01−1], with a harmonic mean of 3.16. Their density-of-states mass, with all bands and valleys, is 5.41 mₑ. At the edge's own wavevector, the next band lies 0.13 eV lower. Among the states within 0.1 eV of the edge, that vertical distance falls to about 0.04 eV.", "The remaining notes are on the crystal's structure and ground state.", "Its volume ends 5% smaller than in the measured structure from which it began. The calculation leaves out thermal and zero-point expansion."], "on_the_method": {"known_error": "We have no test on crystals of molecules or on bands as narrow as its electrons' and holes', whose masses depend strongly on the functional, and whose real carriers often hop as small polarons."}}, "run_times": {"this_property": ["r²SCAN+rVV10 single point with band energies, 5 runs (56 atoms, 18 k-points): from 27 s (bands at 56 k-points) to 91 s (bands at 320 k-points) on 16 vCPUs, summing to 4.5 min.", "BoltzTraP2, band interpolation and Boltzmann transport (56 atoms, 8 bands, 576 irreducible k-points): 6 s on 4 vCPUs (Intel Xeon).", "Together these used 73 vCPU-minutes."]}}